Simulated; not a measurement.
{"material": "amorphous Hf₀.₆Ta₀.₄O₂.₂ on GaN", "family": "amorphous insulators on GaN and silicon carbide", "design": {"channel": "GaN", "host": "Hf", "guest": "Ta", "share": 0.4, "nitrogen": 0}, "what": "one cell of amorphous Hf₀.₆Ta₀.₄O₂.₂", "formula": "Hf18Ta12O66", "method": "Quenched from the melt with the learned potential PET-MAD, which also gave the vibrations, and relaxed with its cell in r²SCAN (our DFT code). The gap with vibrations is from one snapshot, so its difference from the gap at rest is noisy. A gap is at Γ. It passes over one filled level for every 20 anions, and up to as many empty ones that are spread over fewer than ten atoms. The optical permittivity is from r²SCAN in VASP.", "check_against_measurements": {"summary": "Barriers for holes were compared with 18 photoemission values from three groups, mostly of simple oxides on GaN. A change of insulator within one group's values was 0.63 eV off, against 1.03 eV for predicting no change, but among the metal oxides alone it was hardly better than predicting no change. Barriers for electrons failed the same check (1.6 eV off, no better than no change), and oxynitrides, the interface's own dipole and the other properties are unchecked.", "properties": {"barrier for holes": {"bar": "missed, with an error in a change of 0.63 eV, where 0.5 was allowed and predicting no change gives 1.03", "least_change_taken_as_resolved": "0.65 eV"}}, "failed": {"barrier for electrons": "an error in a change of 1.63 eV, against a bar of 0.50 and 1.60 for predicting no change"}}, "known_limit": "Against 12 measured cases on GaN and SiC, ten of this method's conduction edges were within about 0.8 eV, as often high as low. MgO's was about 3 eV too low, and that of an oxide of Al and Ti 1.5 eV too high. So a change in the barrier for electrons between insulators was no better than predicting none.", "caveats": ["By our own rule, a cell is partly crystallised if its cations' strongest Bragg peak is over half a perfect crystal's. Glassy ones have 0.15 to 0.4 of it, and some lie between.", "The hybrid's gaps of these glasses can miss those of real films by about 2 eV either way. Silica's is 9.9 eV against a measured 8.9 (Afanas'ev and Stesmans, 2000), and MgO's barriers on GaN are 2.3 eV for holes and 0.1 for electrons, against a measured 1.2 and 2.8 (Supardan and colleagues, 2019)."], "quench_ps": 13.8, "partly_crystallised": false, "density_g_cm3": 8.071, "optical_permittivity_zz": 4.048, "gap_ev": {"r2scan": 4.275, "hse06": 5.359, "dielectric_dependent_pbe0": 6.101, "dielectric_dependent_pbe0_with_vibrations": 5.751}, "cations": {"Hf": {"anions_around": 6.278, "median_bond_angstrom": 2.088}, "Ta": {"anions_around": 5.917, "median_bond_angstrom": 1.98}}, "largest_force_left_ev_angstrom": 0.038, "structure_from_learned_potential": {"lattice_angstrom": [[10.989, 0.0, 0.0], [0.0, 10.989, 0.0], [0.0, 0.0, 10.989]], "sites_fractional": [["Hf", 0.5374, 0.8278, 0.1085], ["O", 0.2763, 0.7356, 0.6816], ["Hf", 0.881, 0.5392, 0.3716], ["O", 0.8651, 0.3871, 0.0008], ["O", 0.7554, 0.4295, 0.3021], ["O", 0.6801, 0.3054, 0.7288], ["Hf", 0.9767, 0.1294, 0.7072], ["Hf", 0.6806, 0.4787, 0.6306], ["Hf", 0.9636, 0.4987, 0.7177], ["Hf", 0.7066, 0.6624, 0.9099], ["Ta", 0.3894, 0.5409, 0.258], ["Ta", 0.6233, 0.139, 0.6708], ["Ta", 0.0752, 0.9202, 0.3813], ["O", 0.2557, 0.6439, 0.2557], ["O", 0.0186, 0.8107, 0.251], ["O", 0.3605, 0.0968, 0.8277], ["O", 0.0591, 0.5759, 0.4238], ["O", 0.1506, 0.9519, 0.1001], ["Hf", 0.4086, 0.645, 0.5849], ["O", 0.2854, 0.5178, 0.5425], ["O", 0.0767, 0.4073, 0.6101], ["O", 0.7369, 0.8105, 0.7955], ["O", 0.6266, 0.3644, 0.4916], ["O", 0.8786, 0.6455, 0.9739], ["O", 0.0283, 0.3456, 0.361], ["O", 0.5323, 0.7604, 0.9412], ["Hf", 0.8833, 0.736, 0.1402], ["O", 0.2997, 0.4169, 0.3431], ["O", 0.627, 0.1399, 0.2287], ["Ta", 0.971, 0.1839, 0.3664], ["O", 0.4384, 0.01, 0.0679], ["O", 0.0115, 0.6725, 0.7123], ["O", 0.796, 0.0713, 0.7069], ["O", 0.2329, 0.32, 0.7949], ["O", 0.375, 0.5118, 0.0851], ["Hf", 0.7949, 0.9699, 0.876], ["O", 0.6209, 0.8888, 0.2725], ["O", 0.6614, 0.6487, 0.5558], ["O", 0.7933, 0.6928, 0.3248], ["O", 0.7036, 0.7276, 0.0886], ["Ta", 0.293, 0.1949, 0.7026], ["O", 0.6496, 0.1149, 0.5063], ["O", 0.6392, 0.2874, 0.0236], ["O", 0.4895, 0.4759, 0.639], ["Hf", 0.589, 0.1073, 0.0516], ["O", 0.1384, 0.1235, 0.953], ["O", 0.9566, 0.1655, 0.5353], ["Hf", 0.3663, 0.7375, 0.8571], ["O", 0.2315, 0.8716, 0.8558], ["O", 0.0759, 0.8714, 0.542], ["Ta", 0.6445, 0.3019, 0.3271], ["O", 0.3938, 0.3197, 0.9627], ["O", 0.6746, 0.9537, 0.0309], ["O", 0.0817, 0.4862, 0.8669], ["O", 0.3345, 0.8, 0.0586], ["O", 0.4832, 0.7909, 0.5018], ["O", 0.1184, 0.0853, 0.3722], ["Hf", 0.9937, 0.5026, 0.0337], ["O", 0.9093, 0.9095, 0.0333], ["O", 0.1586, 0.0967, 0.6747], ["O", 0.8511, 0.4864, 0.5522], ["O", 0.9794, 0.9495, 0.786], ["Ta", 0.2453, 0.4274, 0.9333], ["O", 0.6615, 0.1182, 0.8744], ["Ta", 0.1495, 0.4413, 0.4639], ["Ta", 0.5182, 0.4123, 0.0349], ["O", 0.5572, 0.9827, 0.6992], ["O", 0.7965, 0.2039, 0.3514], ["Hf", 0.7201, 0.0163, 0.3672], ["O", 0.0877, 0.6896, 0.0641], ["O", 0.2255, 0.8686, 0.3195], ["Hf", 0.6165, 0.73, 0.3813], ["O", 0.5043, 0.7061, 0.7318], ["Hf", 0.6224, 0.8234, 0.6413], ["Hf", 0.1029, 0.8212, 0.7134], ["O", 0.2755, 0.2851, 0.5399], ["O", 0.3121, 0.5714, 0.8731], ["Hf", 0.2804, 0.0055, 0.9661], ["O", 0.9389, 0.5656, 0.1968], ["O", 0.9814, 0.1502, 0.1805], ["O", 0.4647, 0.2239, 0.6372], ["O", 0.7813, 0.5314, 0.7802], ["O", 0.5928, 0.52, 0.9331], ["O", 0.1517, 0.4116, 0.0728], ["Ta", 0.1903, 0.779, 0.1639], ["O", 0.8891, 0.1276, 0.9364], ["O", 0.5398, 0.4138, 0.2101], ["O", 0.5023, 0.6886, 0.2316], ["Ta", 0.4257, 0.3702, 0.5014], ["Ta", 0.0118, 0.0555, 0.049], ["Hf", 0.7861, 0.2797, 0.8836], ["O", 0.9022, 0.9924, 0.3567], ["O", 0.4754, 0.2646, 0.3755], ["O", 0.4795, 0.5527, 0.4149], ["O", 0.707, 0.875, 0.4879], ["O", 0.929, 0.2975, 0.7669]]}, "structure_after_r2scan": {"lattice_angstrom": [[10.921, 0.084, -0.103], [0.084, 10.983, 0.134], [-0.103, 0.134, 11.051]], "sites_fractional": [["Hf", 0.5365, 0.8284, 0.1057], ["O", 0.2746, 0.7362, 0.6812], ["Hf", 0.8803, 0.5352, 0.3713], ["O", 0.8706, 0.3845, 0.0009], ["O", 0.752, 0.4248, 0.3121], ["O", 0.6807, 0.3072, 0.7262], ["Hf", 0.9783, 0.1325, 0.709], ["Hf", 0.6821, 0.48, 0.6298], ["Hf", 0.9652, 0.4977, 0.7186], ["Hf", 0.706, 0.6634, 0.9082], ["Ta", 0.3935, 0.5381, 0.2574], ["Ta", 0.6279, 0.1435, 0.6632], ["Ta", 0.0747, 0.9152, 0.381], ["O", 0.258, 0.6412, 0.2525], ["O", 0.0167, 0.8105, 0.2486], ["O", 0.3636, 0.0936, 0.831], ["O", 0.0584, 0.5762, 0.4221], ["O", 0.15, 0.9515, 0.1001], ["Hf", 0.4063, 0.6481, 0.5842], ["O", 0.2856, 0.5209, 0.5398], ["O", 0.0788, 0.4099, 0.612], ["O", 0.7348, 0.8147, 0.7956], ["O", 0.6253, 0.3636, 0.4973], ["O", 0.8785, 0.6439, 0.9736], ["O", 0.0276, 0.3441, 0.3639], ["O", 0.5302, 0.764, 0.9391], ["Hf", 0.8839, 0.7338, 0.138], ["O", 0.2993, 0.42, 0.3449], ["O", 0.6202, 0.1402, 0.227], ["Ta", 0.9734, 0.1813, 0.3671], ["O", 0.4368, 0.008, 0.0689], ["O", 0.0096, 0.6732, 0.7161], ["O", 0.7966, 0.0765, 0.7049], ["O", 0.2372, 0.3196, 0.799], ["O", 0.3764, 0.5082, 0.0847], ["Hf", 0.7922, 0.9722, 0.876], ["O", 0.6215, 0.8878, 0.2681], ["O", 0.6612, 0.6525, 0.5574], ["O", 0.7908, 0.6897, 0.3248], ["O", 0.7044, 0.7291, 0.0839], ["Ta", 0.2947, 0.1962, 0.7062], ["O", 0.6493, 0.1223, 0.4962], ["O", 0.6473, 0.2874, 0.0258], ["O", 0.4902, 0.4802, 0.6404], ["Hf", 0.5837, 0.1099, 0.047], ["O", 0.1362, 0.1225, 0.9498], ["O", 0.9576, 0.1658, 0.535], ["Hf", 0.3657, 0.7358, 0.8547], ["O", 0.2295, 0.8706, 0.8535], ["O", 0.0734, 0.8687, 0.5422], ["Ta", 0.6427, 0.2958, 0.3348], ["O", 0.4001, 0.3143, 0.9692], ["O", 0.6725, 0.9578, 0.0304], ["O", 0.0829, 0.4858, 0.8705], ["O", 0.3314, 0.8008, 0.0573], ["O", 0.4802, 0.7928, 0.4985], ["O", 0.12, 0.0796, 0.3742], ["Hf", 0.9958, 0.4998, 0.0368], ["O", 0.9083, 0.9119, 0.031], ["O", 0.1598, 0.0999, 0.6772], ["O", 0.8515, 0.4884, 0.5535], ["O", 0.9787, 0.9511, 0.7853], ["Ta", 0.2481, 0.4256, 0.9369], ["O", 0.6588, 0.1223, 0.8709], ["Ta", 0.15, 0.4399, 0.4649], ["Ta", 0.5228, 0.4107, 0.0383], ["O", 0.56, 0.9885, 0.6908], ["O", 0.7984, 0.1982, 0.3444], ["Hf", 0.7185, 0.0152, 0.3621], ["O", 0.0846, 0.6891, 0.0671], ["O", 0.2252, 0.8609, 0.321], ["Hf", 0.6153, 0.7316, 0.3811], ["O", 0.5045, 0.709, 0.7305], ["Hf", 0.6205, 0.8262, 0.6386], ["Hf", 0.0993, 0.8213, 0.7145], ["O", 0.2741, 0.2892, 0.543], ["O", 0.3136, 0.5692, 0.8726], ["Hf", 0.2785, 0.001, 0.9654], ["O", 0.9362, 0.5608, 0.1969], ["O", 0.9842, 0.1491, 0.1808], ["O", 0.4649, 0.2272, 0.64], ["O", 0.781, 0.528, 0.7819], ["O", 0.594, 0.5216, 0.9369], ["O", 0.1561, 0.4069, 0.0756], ["Ta", 0.1888, 0.7787, 0.1645], ["O", 0.8882, 0.1289, 0.9319], ["O", 0.5417, 0.4087, 0.2133], ["O", 0.5045, 0.6866, 0.2291], ["Ta", 0.4264, 0.3738, 0.505], ["Ta", 0.0108, 0.0579, 0.0488], ["Hf", 0.7855, 0.284, 0.8831], ["O", 0.9022, 0.9894, 0.3574], ["O", 0.4724, 0.2674, 0.3812], ["O", 0.4804, 0.5519, 0.4155], ["O", 0.7039, 0.8768, 0.4856], ["O", 0.9292, 0.3001, 0.7669]]}, "run_times": ["r²SCAN and HSE06 on the channel's crystal in our DFT code (4 atoms): 11 s on 16 vCPUs (Intel Xeon).", "melt, quench and vibrations of the glass with PET-MAD, 6 runs (96 atoms): 2,324 to 2,488 s each on 4 vCPUs (AMD EPYC).", "r²SCAN relaxation of the glass in our DFT code, 6 runs (96 atoms): 133 to 468 s each on 16 vCPUs (AMD EPYC, Intel Xeon).", "levels of the glass in our DFT code, once with HSE06 and twice with dielectric-dependent PBE0, 6 runs (96 atoms): 323 to 641 s each on 16 vCPUs (AMD EPYC, Intel Xeon).", "melt and quench of the insulator on the channel with PET-MAD, 10 runs (273 atoms): 571 to 1,569 s each on 16 vCPUs (AMD EPYC, Intel Xeon).", "r²SCAN relaxation of the stack in our DFT code, 10 runs (363 atoms): 396 to 597 s each on 16 vCPUs (AMD EPYC, Intel Xeon)."]}